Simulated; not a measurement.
{"formula": "Cs2AgFeBr6", "space_group": "Fm-3m", "property": "magnetocrystalline anisotropy and orbital moments", "method": {"name": "r²SCAN with spin–orbit coupling, in the projected form, by second variation", "program": "dft", "known_error": "On insulators with first-row d³ or high-spin d⁵ ions in our tests, it missed the measured anisotropy by up to 0.35 meV per magnetic atom. On eight of those in the DFT code, second variation missed by up to 0.13 meV, which was half of that crystal's measured value, and gave the wrong sign for one with a tiny anisotropy. r²SCAN has no unique form for spins that can tilt. On 60 random magnets with small cells, in the DFT code but with older PAW data and coarser k-meshes, the spin–orbit part in its multicollinear form, which we trust less, differed from the projected form's by a median of 21%, and had the other sign for 6. In the projected form, second variation came within 10% of self-consistent runs for 56 of the 58 of those that had both."}, "notes": ["The anisotropy is for 0 K, and includes the dipolar energy. We haven't tested the orbital moments against measurements.", "The remaining notes are on the crystal's structure and ground state.", "In our tests on five chlorides and bromides, the gap in r²SCAN with a U was up to 1.5 eV too narrow.", "r²SCAN+U+rVV10 can choose the wrong magnetic order, or give one to a crystal that really has none."], "caution": "Some of these results are doubtful; see the notes after them.", "structure": {"cell": {"a": 10.721}, "sites": [["Cs", "8c", 0.25, 0.25, 0.25], ["Ag", "4a", 0, 0, 0], ["Fe", "4b", 0.5, 0.5, 0.5], ["Br", "24e", 0.2604, 0, 0]], "relaxed_in": "r²SCAN+U+rVV10 (U = 2.5 eV on Fe)", "starting_structure": "a calculated one from the Alexandria database"}, "values": {"anisotropy_constant_MJ_per_m3": -0.0011, "anisotropy_energy_meV_per_magnetic_atom": -0.0021, "easy_plane_at_right_angles_to": "c", "direction_is_clear_of_the_known_error": false, "orbital_moments_μB": {"spins along c": {"Ag": 0.004, "Fe": 0.063, "Br": 0.008}, "spins along a": {"Ag": 0.001, "Fe": 0.06, "Br": 0.008}}}, "ground_state": {"method": "r²SCAN+U+rVV10", "program": "dft", "energy_above_hull_meV_per_atom": 7, "magnetic_order": "antiferromagnetic"}, "notes_on_the_results": {"notes": ["In the calculated order, spins are opposed in 2/3 of the Fe–Fe pairs at 7.58 Å and in none at 10.72 Å. The real crystal's pattern can be another.", "Spin–orbit coupling is added to the collinear state by second variation. In r²SCAN the spin moments within atomic spheres are Fe ±3.88, Br ±0.08 μB. This calculation leaves out the U, so its moments and gap differ from the ground state's. Without spin–orbit coupling, and on a rough k-mesh, the gap is about 0.6 eV.", "The spins come out lying in the plane at right angles to c. Along c they cost 0.0021 meV per magnetic atom more, so K = −0.0011 MJ/m³, to within about 0.0001 from the k-points and their smearing. K is less than semilocal functionals usually miss by in an insulator, so which direction is easier isn't settled. The order has less symmetry than the crystal, and this is for the domain whose spins are reversed by the shortest step along [011] and kept by that along [110].", "In meV per magnetic atom, the energy along a less that along c is made of +0.0130 from spin–orbit coupling in second variation and −0.0151 from the dipolar fields between the atoms (without a sample's shape). Half the change in each element's spin–orbit energy is Cs +0.0016, Ag −0.0121, Fe +0.0690, Br −0.0455. That splits what two elements cause together equally between them, and would add up to the first part if second order were exact.", "Orbital moments are means over a site's atoms, projected on orthogonalised (Löwdin) atomic orbitals, in second variation, and positive where parallel to the atom's spin.", "The elements' parts nearly cancel, so second variation may be far off a self-consistent result.", "The dipolar part is summed over the spin density of the run without spin–orbit coupling. It leaves out each atom's field on itself, taking an atom to be all the points that lie nearest to it. With touching spheres as the atoms, it would be −0.0153 meV per magnetic atom, in place of −0.0151.", "In its projected form, r²SCAN sees the spin density only along the direction that is being tested, so a tilt of the spins away from that direction has no exchange field.", "The finest k-mesh has 256 points, with a smearing of 0.05 eV. The directions are compared by their free energies at that smearing. The PAW data and the cutoff, of 561 eV, are the defaults of the DFT code.", "The remaining notes are on the crystal's structure and ground state.", "In its magnetic order, a distortion strains the crystal by up to 0.7% and shifts atoms by up to 0.02 Å, which is averaged out in the structure that is given."]}, "run_times": {"this_property": ["r²SCAN single point (20 atoms, 32 k-points, spin-polarised): 27 s on 8 vCPUs (Intel Xeon).", "NumPy and SciPy, dipolar sum over the spin density: 20 s on 8 vCPUs (Intel Xeon).", "r²SCAN single point with force-theorem magnetic anisotropy, continued from the converged state, 2 runs (20 atoms, 32 k-points, spin-polarised): 94 s and 3.7 min (256-point k-mesh for the non-self-consistent bands) on 8 vCPUs (Intel Xeon).", "Together these used 49 vCPU-minutes."]}}